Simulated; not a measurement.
{"formula": "Rb2Th2Se5", "space_group": "Cmce", "property": "electric field gradients and quadrupole couplings", "method": {"name": "r²SCAN+rVV10", "program": "dft", "known_error": "In our tests on 74 crystals, 83 quadrupole couplings of various elements lay typically 10% from the measured ones, and within 25% four times in five, though small ones can be far off."}, "notes": ["The gradients are for atoms at rest. Vzz is the tensor's principal value of largest size. A coupling is the size of eQVzz/h, for the isotope's tabulated quadrupole moment Q (Stone, IAEA, INDC(NDS)-0833, 2021). A site's number counts its element's sites in the structure's order.", "Spin–orbit coupling is left out, which can move the gradients at and beside Th. In our tests it moved some heavy elements' by next to nothing, and Bi's in Bi₂Se₃ by over half.", "We haven't compared a gradient at Th with measurement, so the known error doesn't cover it.", "The remaining notes are on the crystal's structure and ground state.", "The gap in r²SCAN+rVV10 is typically 20 to 30% too narrow, by our tests.", "With spin–orbit coupling a gap in r²SCAN+rVV10 is usually too narrow, so it needn't be nearer the real one than the gap without."], "structure": {"cell": {"a": 16.484, "b": 8.175, "c": 8.18}, "sites": [["Rb", "8d", 0.2061, 0, 0], ["Th", "8f", 0, 0.1632, 0.3367], ["Se", "4a", 0, 0, 0], ["Se", "16g", 0.1123, 0.1445, 0.6444]], "relaxed_in": "r²SCAN+rVV10", "starting_structure": "a calculated one from the Alexandria database"}, "values": {"sites": {"Rb": {"Vzz_1e21_V_per_m2": -4.28, "asymmetry": 0.65, "Vzz_axis": "along a (towards a neighbouring Se)", "isotope": "87Rb", "quadrupole_coupling_size_MHz": 13.8, "highest_NQR_line_MHz": 7.37}, "Th": {"Vzz_1e21_V_per_m2": -6.03, "asymmetry": 0.48, "isotope": "229Th", "quadrupole_coupling_size_MHz": 453, "highest_NQR_line_MHz": 130}, "Se1": {"Vzz_1e21_V_per_m2": -12.8, "asymmetry": 0.0}, "Se2": {"Vzz_1e21_V_per_m2": 7.34, "asymmetry": 0.77}}}, "ground_state": {"method": "r²SCAN+rVV10", "program": "dft", "energy_above_hull_meV_per_atom": 4, "magnetic_order": "none"}, "run_times": {"this_property": ["r²SCAN+rVV10 single point with electric field gradients (18 atoms, 90 k-points): 25 s on 16 vCPUs (Intel Xeon)."]}}